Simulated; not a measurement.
{"formula": "ZnSnAsP", "space_group": "I2_12_12_1", "property": "lattice thermal conductivity", "of": {"temperature_K": 600}, "method": {"name": "the phonons' Boltzmann equation with three-phonon, four-phonon and isotope scattering, and wave-like tunnelling between branches, on forces from r²SCAN", "program": "The DFT code, phono3py 4.13 and FourPhonon 1.3, with our own scripts for the force constants", "known_error": "In our test of r²SCAN near 300 K on 44 crystals that are bonded in three dimensions, it lay typically 13% above single crystals' measured values and 50% above polycrystals', and one in ten was off by a factor of 2."}, "notes": ["As and P are ordered here on sites with like surroundings, over which a real sample may mix them at random. The conductivity is the ordered model's. Scattering by disorder is left out, so the disordered alloy's may be several times lower, above all where it mixes unlike masses.", "The conductivity is a mean over directions, for the perfect lattice as it is at 0 K, whether or not that survives to this temperature.", "The force constants were fitted to the forces in 178 randomly displaced supercells, with Born charges found by perturbation theory with r²SCAN.", "The strongest bonds set the cubic forces' share, which says little of a loosely held atom.", "The carriers' medians are weighted by the heat that each mode carries, and that of the free path needn't be the product of the other two. These medians follow whichever modes still carry the heat, so more scattering can raise them.", "Branches are counted from the lowest at each wavevector.", "The phonons' mesh has 1,430 wavevectors, and a listed mode's share of the heat is that of all its equivalent wavevectors together. The modes nearest Γ also stand for the longer waves that the mesh misses, so their shares, and those of the lowest frequencies, depend on the mesh. The four-phonon rates are sampled at random, so the lifetime and share of a mode that is scattered mostly that way can be far off.", "Tunnelling between branches is in the conductivity, and is left out of the shares of the heat and of the medians.", "The grains' walls are taken to scatter every phonon. The values by axis within one grain have the bulk crystal's tunnelling.", "Wavevectors q are in the reciprocal axes of the conventional cell.", "The values leave out spin–orbit coupling."], "structure": {"cell": {"a": 5.737, "b": 5.766, "c": 11.557}, "sites": [["Zn", "4c", 0, 0.25, 0.1164], ["Sn", "4c", 0, 0.25, 0.6236], ["As", "4a", 0.779, 0, 0.25], ["P", "4b", 0.25, 0.0169, 0]], "relaxed_in": "r²SCAN", "starting_structure": "a calculated one, made by putting other elements into a structure from the Materials Project or the Crystallography Open Database and relaxing it with the learned potential PET-OMat"}, "values": {"conductivity_W_per_m_K": 11, "conductivity_by_axis_W_per_m_K": {"a": 11, "b": 11, "c": 10}, "isotopically_pure_conductivity_W_per_m_K": 11, "conductivity_in_100_nm_grains_W_per_m_K": 4.0, "conductivity_by_axis_within_one_100_nm_grain_W_per_m_K": {"a": 4.0, "b": 4.3, "c": 3.8}, "frequency_below_which_heat_is_carried_in_100_nm_grains_cm-1": {"50%": 56, "90%": 115}, "percent_of_heat_by_the_lowest_three_branches_in_100_nm_grains": 68, "lattice_thermal_diffusivity_mm2_per_s": 6.2, "isochoric_heat_capacity_MJ_per_m3_K": 1.7, "heat_carriers": {"median_free_path_nm": 290, "median_speed_km_per_s": 2.6, "median_lifetime_ps": 110, "percent_of_heat_capacity_that_carries_half_the_heat": 0.52}, "frequency_below_which_heat_is_carried_cm-1": {"50%": 35, "90%": 84}, "percent_of_heat_by_frequency_cm-1": {"0 to 20": 12, "20 to 40": 49, "40 to 60": 20, "60 to 80": 7, "80 to 100": 5, "100 to 120": 3, "over 120": 3}, "percent_of_heat_by_branch": {"1": 34, "2": 26, "3": 27, "4": 1, "5": 1, "6": 1, "7 to 24": 9}, "modes_that_carry_the_most_heat": [{"branch": 3, "at": "q = (1/13, 1/11, 0)", "equivalent_wavevectors": 4, "frequency_cm-1": 34, "speed_km_per_s": 4.8, "lifetime_ps": 190, "percent_of_heat": 3.8}, {"branch": 3, "at": "q = (1/13, 0, 1/5)", "equivalent_wavevectors": 4, "frequency_cm-1": 35, "speed_km_per_s": 4.7, "lifetime_ps": 150, "percent_of_heat": 3.1}, {"branch": 3, "at": "q = (0, 1/11, 0)", "equivalent_wavevectors": 2, "frequency_cm-1": 24, "speed_km_per_s": 4.5, "lifetime_ps": 260, "percent_of_heat": 2.9}, {"branch": 3, "at": "q = (0, 0, 1/5)", "equivalent_wavevectors": 2, "frequency_cm-1": 26, "speed_km_per_s": 4.5, "lifetime_ps": 230, "percent_of_heat": 2.9}, {"branch": 3, "at": "q = (1/13, 0, 0)", "equivalent_wavevectors": 2, "frequency_cm-1": 20, "speed_km_per_s": 4.4, "lifetime_ps": 310, "percent_of_heat": 2.7}, {"branch": 3, "at": "q = (0, 1/11, 1/5)", "equivalent_wavevectors": 4, "frequency_cm-1": 38, "speed_km_per_s": 4.7, "lifetime_ps": 98, "percent_of_heat": 2.1}, {"branch": 1, "at": "q = (1/13, 1/11, 0)", "equivalent_wavevectors": 4, "frequency_cm-1": 15, "speed_km_per_s": 2.2, "lifetime_ps": 370, "percent_of_heat": 1.7}, {"branch": 2, "at": "q = (1/13, 1/11, 1/5)", "equivalent_wavevectors": 8, "frequency_cm-1": 23, "speed_km_per_s": 2.6, "lifetime_ps": 150, "percent_of_heat": 1.6}], "heat_capacity_weighted_anharmonic_linewidth_percent_of_frequency": 2.1, "cubic_forces_at_classical_thermal_displacements_percent_of_harmonic": 24, "four_phonon_percent_of_heat_carrying_phonons_scattering": 20, "tunnelling_percent_of_conductivity": 1}, "ground_state": {"method": "r²SCAN", "program": "dft", "energy_above_hull_meV_per_atom": 5, "magnetic_order": "none"}, "notes_on_the_results": {"notes": ["The conductivity would be 26% higher without four-phonon scattering, and 1% lower in the relaxation-time approximation.", "Our own correction for the longest sound waves, which phono3py's mesh samples poorly, gives 13% of the conductivity.", "Tunnelling isn't calculated again for the mean values without four-phonon scattering, with one isotope of each element and in grains, but is held at 0.14 W/(m K).", "By the fitted force constants, the lowest optical mode at Γ is 75 cm⁻¹, with 43% of its kinetic energy on Sn, 32% on Zn and 15% on As; and the lowest mode of the waves that double the cell, at q = (1/2, 1/2, 0), is 54 cm⁻¹, with 42% of its kinetic energy on As, 36% on Sn and 21% on Zn.", "A separate calculation of its harmonic spectrum, by frozen waves, found no imaginary mode at its own wavevectors.", "The remaining notes are on the crystal's structure and ground state.", "At its size, the gap in r²SCAN is typically 20 to 40% too narrow, by our tests, and can be under half the real one."]}, "run_times": {"this_property": ["Drawing of randomly displaced supercells: 1 s on 4 vCPUs (AMD EPYC).", "r²SCAN single point, 100 runs: from 7 s (32 atoms, 12 k-points) to 19 s (40 atoms, 12 k-points) on 16 vCPUs, summing to 18 min.", "r²SCAN single point, 82 runs: from 12 s (24 atoms, 9 k-points) to 30 s (24 atoms, 18 k-points) on 4 vCPUs (AMD EPYC), summing to 29 min.", "r²SCAN DFPT permittivity and Born charges with their ground state (8 atoms, 200 k-points, further k-points of its own for the field's response): 98 s on 16 vCPUs (AMD EPYC).", "phono3py and FourPhonon, phonon Boltzmann transport with three-phonon scattering and randomly sampled four-phonon processes, after a fit of force constants to given forces (8 atoms, 1,430 three-phonon q-points): 4.9 min on 16 vCPUs (AMD EPYC).", "Together these used 8.5 vCPU-hours."]}}